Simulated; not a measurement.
{"material": "amorphous Zn₅₇In₄₃ oxide", "nominal_atomic_percent": {"In": 19.41, "O": 54.85, "Zn": 25.73}, "how_its_cells_were_made": "The learned potential PET-MAD-S 1.6 cooled 6 melts of about 103 atoms (starting temperature 2900 to 3400 K) at 63 to 75 K/ps, with its pressure corrected to DFT's, to 45% of their starting temperature, and then to 300 K in a few ps. VASP, in r²SCAN+rVV10 without spin, then relaxed each glass's atoms and volume at 0 K. Springs kept the hot anions from pairing. So fast a quench leaves more disorder than a real glass has, and the composition may really crystallise or unmix.", "cell": "Number 4 of 6. One cell's values scatter about the glass's.", "atoms_in_the_cell": {"In": 20, "O": 56, "Zn": 26}, "structure": {"method": "A learned potential's quench, last relaxed in r²SCAN+rVV10 by our DFT code.", "cubic_cell_side_angstrom": 10.977, "positions_angstrom": {"In": [[5.27, 1.24, 8.68], [9.06, 3.64, 5.06], [10.07, 10.13, 9.82], [1.87, 0.22, 7.38], [5.28, 3.37, 5.2], [1.89, 3.72, 5.09], [7.76, 1.27, 10.54], [0.03, 5.45, 7.12], [9.56, 6.6, 3.91], [10.13, 10.67, 4.77], [7.28, 9.27, 7.46], [2.45, 2.2, 10.61], [3.77, 7.04, 0.15], [3.18, 6.51, 3.75], [9.18, 8.74, 1.61], [5.31, 0.79, 2.01], [7.78, 1.18, 6.55], [5.43, 3.78, 10.92], [10.54, 2.32, 7.79], [4.8, 0.21, 5.25]], "O": [[4.02, 2.85, 9.41], [8.24, 10.27, 5.88], [6.27, 8.33, 9.08], [1.77, 5.87, 5.23], [4.37, 7.13, 7.31], [5.56, 8.05, 0.96], [0.98, 3.57, 0.27], [8.59, 2.97, 7.16], [10.72, 7.5, 2.57], [8.68, 3.44, 10.9], [5.74, 1.72, 6.48], [10.25, 4.42, 8.78], [9.49, 4.37, 3.07], [4.75, 1.88, 3.8], [4.3, 4.69, 3.72], [9.76, 1.21, 9.54], [3.64, 10.95, 8.5], [10.95, 9.34, 0.57], [8.54, 7.22, 0.26], [0.73, 9.75, 8.51], [5.94, 10.25, 3.68], [7.16, 1.8, 1.6], [10.83, 0.53, 6.6], [1.73, 3.3, 3.15], [0.93, 7.35, 7.34], [10.35, 8.51, 5.27], [0.71, 10.68, 3.43], [6.48, 4.88, 1.62], [3.33, 8.66, 9.91], [5.15, 7.28, 3.85], [8.8, 10.12, 3.12], [7.17, 0.27, 8.45], [8.73, 1.66, 4.57], [1.87, 5.0, 8.18], [3.69, 10.29, 2.15], [2.86, 8.45, 4.7], [9.11, 8.69, 8.5], [5.37, 0.11, 10.87], [4.16, 2.53, 1.06], [4.81, 5.6, 10.16], [1.45, 6.73, 10.47], [8.23, 10.2, 0.09], [2.72, 7.15, 1.89], [5.29, 9.67, 6.61], [9.41, 5.69, 5.75], [1.52, 2.04, 8.48], [2.76, 0.32, 5.49], [10.23, 1.62, 1.69], [3.54, 3.66, 6.26], [7.44, 5.73, 8.35], [0.09, 3.54, 6.03], [7.12, 7.76, 5.92], [1.83, 0.39, 0.18], [6.97, 4.6, 5.02], [6.61, 2.75, 9.53], [7.83, 7.39, 3.05]], "Zn": [[4.93, 8.83, 2.65], [0.57, 0.07, 1.59], [4.38, 9.1, 8.29], [5.61, 6.44, 8.63], [5.11, 7.96, 5.66], [3.58, 3.19, 2.71], [10.37, 2.52, 10.87], [0.07, 3.3, 2.3], [2.48, 10.2, 3.79], [8.59, 1.02, 2.67], [6.42, 9.4, 10.73], [2.74, 6.28, 7.07], [8.22, 7.2, 9.42], [8.24, 4.02, 9.02], [7.47, 9.09, 4.3], [0.94, 7.58, 1.15], [0.82, 5.01, 9.93], [1.17, 7.95, 5.27], [8.12, 3.8, 1.71], [7.54, 5.98, 6.4], [6.16, 5.65, 3.48], [2.89, 3.41, 8.01], [3.43, 10.3, 0.05], [6.99, 6.73, 1.23], [1.54, 8.14, 9.17], [10.48, 8.82, 7.16]]}}, "density": {"method": "The volume that VASP's r²SCAN+rVV10 gave after the learned potential's quench.", "known_error": "It was 4% from the measured density (root mean square) in 45 oxide glasses and dense films.", "g_per_cm3": 6.14}, "thermal_conductivity": {"method": "Calculated by the harmonic theory of Allen and Feldman, in r²SCAN+rVV10 without spin, by our plane-wave PAW DFT code. That relaxed the cell's atoms again at its volume, to 0.003 eV/Å, and found its force constants by perturbation theory, at 500 eV and Γ. They were interpolated to 4×4×4 wavevectors, with the long-ranged forces of the Born charges. A mode's diffusivity sums its couplings to the others by the heat flux, and we gave that sum's delta function a Gaussian's standard deviation of 0.9 meV, which is four spacings of the lower half of the modes. The modes have Bose–Einstein statistics, and the structure is frozen at every temperature. Anharmonicity, the long free paths of sound waves, any electrons' heat and a film's interfaces are left out.", "known_error": "It usually reads low, and it failed its check on films. For about 55 bulk oxide glasses at room temperature, it gave a median 0.8 of the measured value, and 0.65 to 1.1 for eight in ten. About a quarter of those were measured as diffusivities, which we multiplied by our own heat capacities. For 19 oxide and nitride films the median was 0.8 too, but that range was 0.5 to 1.6, and it predicted the changes between one laboratory's films no better than assuming none. In–Zn and In–Ga–Zn oxides read 0.45 to 0.75, and no oxide of Hf or Zr could be checked. Other temperatures are nearly unchecked, and the cold values can be much lower still, as Si₃N₄'s was at 100 K.", "at_300_k_w_per_m_k": 0.739, "along_x_y_and_z_at_300_k_w_per_m_k": [0.761, 0.707, 0.75], "by_temperature_w_per_m_k": {"100 K": 0.448, "150 K": 0.569, "200 K": 0.649, "250 K": 0.703, "300 K": 0.739, "400 K": 0.782, "500 K": 0.805, "600 K": 0.818}}, "dielectric_response": {"method": "Perturbation theory in r²SCAN+rVV10 by our DFT code, on a shifted 2×2×2 mesh, with the ions' part from the harmonic modes at Γ. One soft mode can dominate that part in a cell.", "known_error": "These weren't themselves checked against measurements. In 356 oxide cells both constants were a median 2% above those of a method in VASP, whose static constant erred by about 25% against measured oxides. That one was 1.6 to 1.8 times too high for five of nine films with much La or Zr, and only 0.4 to 0.6 of the four highest measured constants, those of Nb₂O₅, SrTa₂O₆, LaLuO₃ and a bismuth borate.", "electronic_dielectric_constant": 4.48, "static_dielectric_constant": 16.4, "mean_born_charges_e": {"In": 3.17, "O": -2.11, "Zn": 2.11}}, "run_times": ["r²SCAN+rVV10 relaxation, perturbation theory with a field and Allen–Feldman sums in our DFT code (102 atoms): 735 s on 16 vCPUs (AMD EPYC)."]}